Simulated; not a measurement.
{"formula": "Sr2CuO2(CO3)", "space_group": "I4/m", "property": "infrared spectrum", "method": {"name": "r²SCAN, from the harmonic vibrations at Γ and the Born charges, with those charges from Berry phases, and with the electronic permittivity in HSE06", "program": "dft", "known_error": "In our tests of r²SCAN on 200 measured infrared and Raman lines of 41 crystals, half of the frequencies were within 1.6% and nine in ten within 7%, soft ones worst, but no intensity was compared with a measurement; none of those tests was on a magnet."}, "notes": ["In our tests HSE06's electronic permittivity was 5% below the measured one in MnO, and 7 to 25% below PBEsol+U's in four oxides.", "By symmetry, the optical modes are 13Ag + 11Bg + 12Eg, seen in Raman spectra alone; 13Au + 16Eu, seen in infrared spectra alone; and 12Bu, seen in neither.", "Only a few kinds of bond are examined in naming a mode's motion, so it may also stretch others.", "The magnetic order has less symmetry than the atoms, and the modes are averaged over its domains, so any splitting that it causes is left out.", "The lines are at their harmonic, transverse frequencies. Stability away from Γ wasn't calculated. Intensities are areas, averaged over directions and for a mole of the formula as it's written. A relative one has the largest as 100, and is null where symmetry forbids the line. Brackets give the direction of the field that is absorbed. Only the main shares of the kinetic energy are given.", "The remaining notes are on the crystal's structure and ground state.", "r²SCAN can choose the wrong magnetic order, or give one to a crystal that really has none."], "caution": "The crystal's structure or ground state is in some doubt; see the notes after the results.", "structure": {"cell": {"a": 7.788, "c": 15.051}, "sites": [["Sr", "4e", 0, 0, 0.1284], ["Sr", "4e", 0, 0, 0.3518], ["Sr", "8g", 0, 0.5, 0.1356], ["Cu", "8f", 0.25, 0.25, 0.25], ["C", "8h", 0.2447, 0.2642, 0], ["O", "8h", 0.0783, 0.266, 0], ["O", "16i", 0.0001, 0.2499, 0.2397], ["O", "16i", 0.1744, 0.2367, 0.4258]], "relaxed_in": "r²SCAN", "starting_structure": "a calculated one from the Materials Project"}, "values": {"infrared_active_lines": 29, "strongest_line_cm-1": 1492, "its_intensity_km_per_mol": 1878, "total_intensity_km_per_mol": 6139, "highest_polar_longitudinal_frequency_cm-1": 1580, "lines": [{"frequency_cm-1": 44, "symmetry": "Eg", "relative_intensity": null, "raman_active": true, "kinetic_energy": "O 84%, Sr 16%", "motion": "turns CO₃ groups"}, {"frequency_cm-1": 45, "symmetry": "Bu", "relative_intensity": null, "raman_active": false, "kinetic_energy": "O 96%", "motion": "turns CO₃ groups"}, {"frequency_cm-1": 58, "symmetry": "Au (∥ c)", "relative_intensity": 0, "raman_active": false, "kinetic_energy": "O 98%", "motion": "turns CO₃ groups"}, {"frequency_cm-1": 78, "symmetry": "Eu (⊥ c)", "relative_intensity": 2, "raman_active": false, "kinetic_energy": "Sr 77%, O 16%"}, {"frequency_cm-1": 79, "symmetry": "Eg", "relative_intensity": null, "raman_active": true, "kinetic_energy": "Sr 86%"}, {"frequency_cm-1": 96, "symmetry": "Bg", "relative_intensity": null, "raman_active": true, "kinetic_energy": "O 81%"}, {"frequency_cm-1": 101, "symmetry": "Eu (⊥ c)", "relative_intensity": 2, "raman_active": false, "kinetic_energy": "Sr 45%, Cu 35%, O 18%"}, {"frequency_cm-1": 102, "symmetry": "Eg", "relative_intensity": null, "raman_active": true, "kinetic_energy": "Sr 89%"}, {"frequency_cm-1": 106, "symmetry": "Au (∥ c)", "relative_intensity": 0, "raman_active": false, "kinetic_energy": "Sr 98%"}, {"frequency_cm-1": 108, "symmetry": "Ag", "relative_intensity": null, "raman_active": true, "kinetic_energy": "Sr 73%, O 23%"}, {"frequency_cm-1": 112, "symmetry": "Bg", "relative_intensity": null, "raman_active": true, "kinetic_energy": "Sr 79%, O 19%"}, {"frequency_cm-1": 126, "symmetry": "Ag", "relative_intensity": null, "raman_active": true, "kinetic_energy": "O 67%, Sr 18%", "motion": "shifts CO₃ groups"}, {"frequency_cm-1": 132, "symmetry": "Eu (⊥ c)", "relative_intensity": 6, "raman_active": false, "kinetic_energy": "O 59%, Cu 24%"}, {"frequency_cm-1": 136, "symmetry": "Bu", "relative_intensity": null, "raman_active": false, "kinetic_energy": "Sr 62%, O 28%"}, {"frequency_cm-1": 137, "symmetry": "Eg", "relative_intensity": null, "raman_active": true, "kinetic_energy": "Sr 53%, O 38%"}, {"frequency_cm-1": 145, "symmetry": "Eu (⊥ c)", "relative_intensity": 0, "raman_active": false, "kinetic_energy": "Sr 53%, O 25%, Cu 19%"}, {"frequency_cm-1": 147, "symmetry": "Au (∥ c)", "relative_intensity": 2, "raman_active": false, "kinetic_energy": "Sr 42%, Cu 35%, O 19%"}, {"frequency_cm-1": 149, "symmetry": "Au (∥ c)", "relative_intensity": 2, "raman_active": false, "kinetic_energy": "Sr 53%, Cu 44%"}, {"frequency_cm-1": 150, "symmetry": "Ag", "relative_intensity": null, "raman_active": true, "kinetic_energy": "Sr 76%, O 22%"}, {"frequency_cm-1": 151, "symmetry": "Eu (⊥ c)", "relative_intensity": 2, "raman_active": false, "kinetic_energy": "Sr 50%, O 25%, Cu 24%"}, {"frequency_cm-1": 152, "symmetry": "Bu", "relative_intensity": null, "raman_active": false, "kinetic_energy": "O 58%, Sr 25%"}, {"frequency_cm-1": 152, "symmetry": "Eg", "relative_intensity": null, "raman_active": true, "kinetic_energy": "Sr 71%, O 24%"}, {"frequency_cm-1": 163, "symmetry": "Bg", "relative_intensity": null, "raman_active": true, "kinetic_energy": "O 89%", "motion": "shifts CO₃ groups"}, {"frequency_cm-1": 165, "symmetry": "Eu (⊥ c)", "relative_intensity": 8, "raman_active": false, "kinetic_energy": "O 46%, Sr 28%, Cu 19%"}, {"frequency_cm-1": 165, "symmetry": "Au (∥ c)", "relative_intensity": 15, "raman_active": false, "kinetic_energy": "O 49%, Sr 38%"}, {"frequency_cm-1": 171, "symmetry": "Bg", "relative_intensity": null, "raman_active": true, "kinetic_energy": "O 93%"}, {"frequency_cm-1": 177, "symmetry": "Bu", "relative_intensity": null, "raman_active": false, "kinetic_energy": "Cu 92%"}, {"frequency_cm-1": 181, "symmetry": "Eg", "relative_intensity": null, "raman_active": true, "kinetic_energy": "Sr 63%, O 35%"}, {"frequency_cm-1": 186, "symmetry": "Au (∥ c)", "relative_intensity": 0, "raman_active": false, "kinetic_energy": "Cu 87%"}, {"frequency_cm-1": 192, "symmetry": "Bu", "relative_intensity": null, "raman_active": false, "kinetic_energy": "Cu 88%"}, {"frequency_cm-1": 199, "symmetry": "Ag", "relative_intensity": null, "raman_active": true, "kinetic_energy": "O 64%, Sr 26%"}, {"frequency_cm-1": 201, "symmetry": "Eu (⊥ c)", "relative_intensity": 4, "raman_active": false, "kinetic_energy": "Sr 59%, Cu 25%"}, {"frequency_cm-1": 213, "symmetry": "Ag", "relative_intensity": null, "raman_active": true, "kinetic_energy": "Sr 95%"}, {"frequency_cm-1": 222, "symmetry": "Bg", "relative_intensity": null, "raman_active": true, "kinetic_energy": "O 84%", "motion": "shifts CO₃ groups"}, {"frequency_cm-1": 231, "symmetry": "Eg", "relative_intensity": null, "raman_active": true, "kinetic_energy": "O 86%"}, {"frequency_cm-1": 239, "symmetry": "Bu", "relative_intensity": null, "raman_active": false, "kinetic_energy": "O 97%", "motion": "turns CO₃ groups"}, {"frequency_cm-1": 243, "symmetry": "Au (∥ c)", "relative_intensity": 0, "raman_active": false, "kinetic_energy": "O 92%", "motion": "turns CO₃ groups"}, {"frequency_cm-1": 244, "symmetry": "Eu (⊥ c)", "relative_intensity": 3, "raman_active": false, "kinetic_energy": "O 76%", "motion": "shifts CO₃ groups"}, {"frequency_cm-1": 252, "symmetry": "Ag", "relative_intensity": null, "raman_active": true, "kinetic_energy": "O 90%", "motion": "turns CO₃ groups"}, {"frequency_cm-1": 255, "symmetry": "Eg", "relative_intensity": null, "raman_active": true, "kinetic_energy": "O 93%"}, {"frequency_cm-1": 258, "symmetry": "Bu", "relative_intensity": null, "raman_active": false, "kinetic_energy": "O 92%"}, {"frequency_cm-1": 264, "symmetry": "Au (∥ c)", "relative_intensity": 0, "raman_active": false, "kinetic_energy": "Cu 70%, O 21%"}, {"frequency_cm-1": 266, "symmetry": "Bu", "relative_intensity": null, "raman_active": false, "kinetic_energy": "Cu 75%, O 15%"}, {"frequency_cm-1": 278, "symmetry": "Eu (⊥ c)", "relative_intensity": 2, "raman_active": false, "kinetic_energy": "O 63%, Cu 30%"}, {"frequency_cm-1": 298, "symmetry": "Eu (⊥ c)", "relative_intensity": 0, "raman_active": false, "kinetic_energy": "Cu 77%, O 19%"}, {"frequency_cm-1": 308, "symmetry": "Ag", "relative_intensity": null, "raman_active": true, "kinetic_energy": "O 90%"}, {"frequency_cm-1": 318, "symmetry": "Bg", "relative_intensity": null, "raman_active": true, "kinetic_energy": "O 93%"}, {"frequency_cm-1": 351, "symmetry": "Eg", "relative_intensity": null, "raman_active": true, "kinetic_energy": "O 98%"}, {"frequency_cm-1": 362, "symmetry": "Au (∥ c)", "relative_intensity": 12, "raman_active": false, "kinetic_energy": "O 81%, Cu 16%"}, {"frequency_cm-1": 363, "symmetry": "Eu (⊥ c)", "relative_intensity": 37, "raman_active": false, "kinetic_energy": "O 88%"}, {"frequency_cm-1": 399, "symmetry": "Ag", "relative_intensity": null, "raman_active": true, "kinetic_energy": "O 100%", "motion": "stretches Cu–O"}, {"frequency_cm-1": 407, "symmetry": "Bu", "relative_intensity": null, "raman_active": false, "kinetic_energy": "O 89%"}, {"frequency_cm-1": 416, "symmetry": "Au (∥ c)", "relative_intensity": 4, "raman_active": false, "kinetic_energy": "O 92%"}, {"frequency_cm-1": 469, "symmetry": "Ag", "relative_intensity": null, "raman_active": true, "kinetic_energy": "O 100%"}, {"frequency_cm-1": 509, "symmetry": "Eg", "relative_intensity": null, "raman_active": true, "kinetic_energy": "O 99%", "motion": "stretches Cu–O"}, {"frequency_cm-1": 530, "symmetry": "Au (∥ c)", "relative_intensity": 0, "raman_active": false, "kinetic_energy": "O 88%", "motion": "stretches Cu–O"}, {"frequency_cm-1": 535, "symmetry": "Bu", "relative_intensity": null, "raman_active": false, "kinetic_energy": "O 89%", "motion": "stretches Cu–O"}, {"frequency_cm-1": 551, "symmetry": "Eu (⊥ c)", "relative_intensity": 49, "raman_active": false, "kinetic_energy": "O 89%", "motion": "stretches Cu–O"}, {"frequency_cm-1": 566, "symmetry": "Bg", "relative_intensity": null, "raman_active": true, "kinetic_energy": "O 100%", "motion": "stretches Cu–O"}, {"frequency_cm-1": 677, "symmetry": "Bg", "relative_intensity": null, "raman_active": true, "kinetic_energy": "O 91%", "motion": "bends CO₃ groups"}, {"frequency_cm-1": 678, "symmetry": "Eu (⊥ c)", "relative_intensity": 0, "raman_active": false, "kinetic_energy": "O 91%", "motion": "bends CO₃ groups"}, {"frequency_cm-1": 682, "symmetry": "Ag", "relative_intensity": null, "raman_active": true, "kinetic_energy": "O 91%", "motion": "bends CO₃ groups"}, {"frequency_cm-1": 701, "symmetry": "Eg", "relative_intensity": null, "raman_active": true, "kinetic_energy": "O 92%", "motion": "bends CO₃ groups"}, {"frequency_cm-1": 702, "symmetry": "Au (∥ c)", "relative_intensity": 0, "raman_active": false, "kinetic_energy": "O 92%", "motion": "bends CO₃ groups"}, {"frequency_cm-1": 705, "symmetry": "Bu", "relative_intensity": null, "raman_active": false, "kinetic_energy": "O 91%", "motion": "bends CO₃ groups"}, {"frequency_cm-1": 864, "symmetry": "Ag", "relative_intensity": null, "raman_active": true, "kinetic_energy": "C 79%, O 21%", "motion": "bends CO₃ groups"}, {"frequency_cm-1": 865, "symmetry": "Eu (⊥ c)", "relative_intensity": 6, "raman_active": false, "kinetic_energy": "C 79%, O 21%", "motion": "bends CO₃ groups"}, {"frequency_cm-1": 866, "symmetry": "Bg", "relative_intensity": null, "raman_active": true, "kinetic_energy": "C 79%, O 21%", "motion": "bends CO₃ groups"}, {"frequency_cm-1": 1087, "symmetry": "Ag", "relative_intensity": null, "raman_active": true, "kinetic_energy": "O 100%", "motion": "stretches C–O symmetrically"}, {"frequency_cm-1": 1088, "symmetry": "Eu (⊥ c)", "relative_intensity": 0, "raman_active": false, "kinetic_energy": "O 100%", "motion": "stretches C–O symmetrically"}, {"frequency_cm-1": 1089, "symmetry": "Bg", "relative_intensity": null, "raman_active": true, "kinetic_energy": "O 100%", "motion": "stretches C–O symmetrically"}, {"frequency_cm-1": 1415, "symmetry": "Eu (⊥ c)", "relative_intensity": 66, "raman_active": false, "kinetic_energy": "C 73%, O 27%", "motion": "stretches C–O antisymmetrically"}, {"frequency_cm-1": 1434, "symmetry": "Bg", "relative_intensity": null, "raman_active": true, "kinetic_energy": "C 72%, O 28%", "motion": "stretches C–O antisymmetrically"}, {"frequency_cm-1": 1437, "symmetry": "Ag", "relative_intensity": null, "raman_active": true, "kinetic_energy": "C 72%, O 28%", "motion": "stretches C–O antisymmetrically"}, {"frequency_cm-1": 1440, "symmetry": "Bu", "relative_intensity": null, "raman_active": false, "kinetic_energy": "C 73%, O 27%", "motion": "stretches C–O antisymmetrically"}, {"frequency_cm-1": 1455, "symmetry": "Eg", "relative_intensity": null, "raman_active": true, "kinetic_energy": "C 73%, O 27%", "motion": "stretches C–O antisymmetrically"}, {"frequency_cm-1": 1492, "symmetry": "Au (∥ c)", "relative_intensity": 100, "raman_active": false, "kinetic_energy": "C 73%, O 27%", "motion": "stretches C–O antisymmetrically"}]}, "ground_state": {"method": "r²SCAN", "program": "dft", "energy_above_hull_meV_per_atom": 23, "magnetic_order": "antiferromagnetic"}, "notes_on_the_results": {"notes": ["The Born charges, as means over directions and each element's atoms, are 2.51 for Sr, 1.93 for Cu, 2.36 for C and −1.86 for O. A line's dipole needn't follow from the mean Born charges, since their principal values run from 0.88 to 2.50 for Cu, from 0.43 to 3.66 for C and from −2.99 to −1.05 for O.", "The remaining notes are on the crystal's structure and ground state.", "The crystal's relaxation began in space group I-4 with 36 atoms in the primitive cell, and ended within 0.03 Å of the higher symmetry of space group I4/m.", "Without a U, the gap in r²SCAN of a compound with moments on an open d shell can be several times too narrow."]}, "run_times": {"this_property": ["r²SCAN finite-difference Γ-point phonons with their ground state (36 atoms, 4×4×4 k-mesh, spin-polarised): 53 min on 16 vCPUs (AMD EPYC).", "r²SCAN single point with Berry-phase polarisation, 55 runs (36 atoms, 5×5×5 k-mesh, spin-polarised): 60 s to 2.6 min each on 16 vCPUs, summing to 1.7 h.", "HSE06 single point (36 atoms, 16 k-points, spin-polarised): 2.0 min on 16 vCPUs (AMD EPYC).", "HSE06 DFPT permittivity and Born charges with their ground state (36 atoms, 16 k-points, further k-points of its own for the field's response, spin-polarised): 14 min on 32 vCPUs (AMD EPYC).", "Together these used 49 vCPU-hours."]}}